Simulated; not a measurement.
{"formula": "Cu3FeS8", "space_group": "R-3", "property": "electric field gradients and quadrupole couplings", "method": {"name": "r²SCAN", "program": "dft", "known_error": "In our tests on 74 crystals, 83 quadrupole couplings of various elements lay typically 10% from the measured ones, and within 25% four times in five, though small ones can be far off."}, "notes": ["The gradients are for atoms at rest. Vzz is the tensor's principal value of largest size. A coupling is the size of eQVzz/h, for the isotope's tabulated quadrupole moment Q (Stone, IAEA, INDC(NDS)-0833, 2021). A site's number counts its element's sites in the structure's order."], "caution": "Some of these results are doubtful; see the notes after them.", "values": {"sites": {"Cu": {"Vzz_1e21_V_per_m2": -1.11, "asymmetry": 0.87, "Vzz_axis": "at 47° to its shortest bond (to S)", "isotope": "63Cu", "quadrupole_coupling_size_MHz": 5.88, "highest_NQR_line_MHz": 3.29}, "Fe": {"Vzz_1e21_V_per_m2": 0.82, "asymmetry": 0.0}, "S1": {"Vzz_1e21_V_per_m2": 17.8, "asymmetry": 0.0, "isotope": "33S", "quadrupole_coupling_size_MHz": 29.8, "highest_NQR_line_MHz": 14.9}, "S2": {"Vzz_1e21_V_per_m2": 18.1, "asymmetry": 0.01, "isotope": "33S", "quadrupole_coupling_size_MHz": 30.4, "highest_NQR_line_MHz": 15.2}}}, "structure": {"cell": {"a": 8.005, "c": 9.92}, "sites": [["Cu", "9d", 0.5, 0, 0.5], ["Fe", "3b", 0, 0, 0.5], ["S", "6c", 0, 0, 0.1014], ["S", "18f", 0.0289, 0.2538, 0.3732]], "relaxed_in": "r²SCAN", "starting_structure": "a calculated one from the Materials Project"}, "ground_state": {"method": "r²SCAN", "program": "dft", "energy_above_hull_meV_per_atom": 21, "magnetic_order": "none"}, "notes_on_the_results": {"notes": ["At Cu, a coarser mesh of k-points changes the gradient by 17%.", "By Löwdin's projections, Cu's d orbitals hold 9.65 electrons, and dxy + dx²−y² − (dxz + dyz)/2 − dz² is −0.01, with z along the axis of Vzz. These counts move charge from anions to cations, so they compare only between sites with like neighbours, and to about 0.03 electron. A positive imbalance makes Vzz more positive, but uneven p orbitals, which aren't counted, often outweigh it.", "At Fe, S1 and S2, a coarser mesh of k-points may change the gradient by up to a quarter, or by 0.04 × 10²¹ V/m² where it is small.", "Where the asymmetry is near 1, Vzz's sign and axis say little."]}, "run_times": {"this_property": ["r²SCAN single point with electric field gradients, 2 runs (12 atoms): 10 s (432 k-points) and 19 s (1,024 k-points) on 16 vCPUs (AMD EPYC).", "r²SCAN single point (12 atoms, 432 k-points): 13 s on 16 vCPUs (AMD EPYC).", "Together these used 11 vCPU-minutes."]}}